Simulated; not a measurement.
{"formula": "Zn2InTeO6", "space_group": "C2/c", "property": "orbital make-up of the electronic states", "method": {"name": "r²SCAN, with Löwdin's projections of the states", "program": "our DFT code", "known_error": "In our tests on 61 crystals, our DFT code and VASP agreed within 0.05 eV on a centre and 1 point on a share nine times in ten, but another choice of orbitals often changes a share by 10 to 60% of itself, and typically moves a centre by 0.1 eV, or by 0.3 for an early metal's d and 0.7 for a metal's p."}, "notes": ["Our DFT code projects the states on free atoms' orbitals, made orthogonal by Löwdin's method, and our own script averages over energy, so counts and shares are approximate.", "A shell's centre is the mean energy of the middle 80% of its filled states, over all its element's atoms, and its marks are the means around their 10% and 90% points. Its count includes its share of the bonds, so a formally empty shell has one too.", "What a shell has below the lowest energy that is counted, as in the 2s bands of N, O and F, is left out, so its count can be short.", "In our tests against measurement (in arXiv:1505.05245 and arXiv:2007.11150), r²SCAN put the d states of Zn and Cd 1.6 to 3.2 eV too high.", "Energies are from the valence-band top, and states are counted down to −12 eV, or −17 for Zn 3d, In 5s and Te 5s. A shell may have gaps between its marks, so its centre is a mean and needn't be a level. Weight in a distant band can pull a mark far out, and the centre too.", "The shares of the highest filled and the lowest empty state are means over any states that are degenerate with them. Those within 0.3 eV can differ, since a flatter band nearby can outweigh that state.", "The rest of the states lies in shells that aren't named, such as most elements' outer s, or in no orbital, as between the atoms. Most metals' empty p shells aren't projected on, so their neighbours' counts and shares take in part of that weight.", "These states are calculated without spin–orbit coupling, which would split In 5p and Te 5p.", "The remaining notes are on the crystal's structure and ground state.", "The gap of an oxide of Zn, Cd, In or tetravalent Sn in r²SCAN is often half the real one.", "r²SCAN can choose the wrong magnetic order, or give one to a crystal that really has none."], "caution": "The crystal's structure or ground state is in some doubt; see the notes after the results.", "structure": {"cell": {"a": 9.806, "b": 9.432, "c": 5.549, "beta": 98.74}, "sites": [["Zn", "8f", 0.1839, 0.0929, 0.3093], ["In", "4e", 0, 0.4101, 0.25], ["Te", "4e", 0, 0.7781, 0.25], ["O", "8f", 0.1063, 0.2427, 0.0911], ["O", "8f", 0.1134, 0.4091, 0.6202], ["O", "8f", 0.1276, 0.0864, 0.6385]], "relaxed_in": "r²SCAN", "starting_structure": "a calculated one from the Alexandria database"}, "values": {"filled_shells": {"Zn 3d": {"electrons_per_atom": 9.9, "centre_eV": -6.39, "lower_mark_eV": -7.6, "upper_mark_eV": -4.2}, "In 5s": {"electrons_per_atom": 0.6, "centre_eV": -7.01, "lower_mark_eV": -7.9, "upper_mark_eV": -4.6}, "In 5p": {"electrons_per_atom": 0.7, "centre_eV": -5.47, "lower_mark_eV": -7.7, "upper_mark_eV": -3.7}, "Te 5s": {"electrons_per_atom": 1.2, "centre_eV": -9.97, "lower_mark_eV": -12.2, "upper_mark_eV": -0.2}, "Te 5p": {"electrons_per_atom": 1.5, "centre_eV": -7.12, "lower_mark_eV": -8.2, "upper_mark_eV": -4.7}, "O 2p": {"electrons_per_atom": 5.0, "centre_eV": -4.67, "lower_mark_eV": -7.7, "upper_mark_eV": -2.7}}, "shares_within_0.3_eV_of_the_valence_band_top_percent": {"O 2p": 60, "Te 5s": 26, "Te 5p": 2, "Zn 3d": 2, "In 5s": 1, "In 5p": 1, "the rest": 9}, "shares_within_0.3_eV_of_the_conduction_band_bottom_percent": {"O 2p": 58, "Te 5s": 27, "Te 5p": 2, "Zn 3d": 1, "In 5s": 1, "In 5p": 1, "the rest": 10}, "shares_of_the_highest_filled_state_percent": {"O 2p": 61, "Te 5s": 28, "Te 5p": 3, "Zn 3d": 2, "the rest": 6}, "shares_of_the_lowest_empty_state_percent": {"O 2p": 56, "Te 5s": 28, "Te 5p": 2, "Zn 3d": 1, "In 5s": 1, "In 5p": 1, "the rest": 11}}, "ground_state": {"method": "r²SCAN", "program": "our DFT code", "energy_above_hull_meV_per_atom": 119, "magnetic_order": "antiferromagnetic"}, "notes_on_the_results": {"notes": ["The remaining notes are on the crystal's structure and ground state.", "By the formula's charges, its Te has a partly filled s shell, so in the real crystal those ions may split into two valences, and have no moments. In our tests the lowest forms of BaBiO₃, SrBiO₃ and BiO₂ had two Bi sites and no moments."]}, "run_times": {"this_property": ["Our DFT code, r²SCAN single point with density of states (20 atoms, 150 k-points, 640-point k-mesh for the density of states, spin-polarised): 2.5 min on 16 vCPUs (AMD EPYC)."]}}